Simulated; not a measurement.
{"formula": "Ca2FeN2", "space_group": "C2/m", "property": "magnetic ordering temperature, exchange couplings and magnons", "method": {"name": "r²SCAN linear response, with a classical Monte Carlo", "program": "The DFT code and UppASD 6.0.2", "known_error": "On insulators it came within a fifth of the measured ordering temperature for 10 of 16 in our first test, but within a quarter for only 3 of 11 in a second, where it gave 0.5 to 5 times the measured one."}, "notes": ["The spins are turned slightly, with all the electrons free to relax, and the energy is mapped on E = −Σ J e·e over pairs of unit vectors, so a positive J favours parallel spins.", "The magnons are from linear spin-wave theory without anisotropy.", "The response is on a k-mesh of 108 points, with 212 empty bands and a smearing of 0.05 eV.", "The Curie–Weiss temperature is much rougher than an ordering temperature, and can have the wrong sign where couplings compete.", "A coupling's neighbours are the number of such pairs that an atom of its first site has, on average.", "With the same couplings, quantum spins S would have mean-field and Curie–Weiss temperatures (S + 1)/S times as large as these classical ones.", "For Cr, Mn, Fe and Ni, r²SCAN's couplings are about 1.1 to 1.7 times too strong (judging by Alaei et al., arXiv:2504.15764). Classical spins order too low, which partly hides that in the temperature.", "An element's sites are numbered as they come in the structure.", "The remaining notes are on the crystal's structure and ground state.", "r²SCAN can choose the wrong magnetic order, or give one to a crystal that really has none."], "caution": "The crystal's structure or ground state is in some doubt; see the notes after the results.", "values": {"neel_temperature_K": 105, "mean_field_temperature_K": 1290, "curie_weiss_temperature_K": -1280, "model_keeps_the_order": true, "magnon_bandwidth_meV": 116, "fastest_magnon_speed_km_per_s": 33, "slowest_magnon_speed_km_per_s": 13, "mean_spins_with_what_they_induce_μB": {"Fe": 3.21}, "chief_couplings": [{"pair": "Fe–Fe", "distance_Å": 2.42, "neighbours": 1, "spins": "opposed", "J_meV": -313.8}, {"pair": "Fe–Fe", "distance_Å": 4.51, "neighbours": 2, "spins": "opposed", "J_meV": -3.1}, {"pair": "Fe–Fe", "distance_Å": 4.96, "neighbours": 2, "spins": "parallel", "J_meV": -3.4}, {"pair": "Fe–Fe", "distance_Å": 5.96, "neighbours": 4, "spins": "parallel", "J_meV": 2.2}, {"pair": "Fe–Fe", "distance_Å": 6.6, "neighbours": 4, "spins": "opposed", "J_meV": -1.9}]}, "structure": {"cell": {"a": 10.836, "b": 4.957, "c": 6.777, "beta": 121.01}, "sites": [["Ca", "4i", 0.0392, 0, 0.2652], ["Ca", "4i", 0.3222, 0, 0.9069], ["Fe", "4i", 0.3706, 0, 0.376], ["N", "4i", 0.1876, 0, 0.1117], ["N", "4i", 0.4797, 0, 0.6981]], "relaxed_in": "r²SCAN", "starting_structure": "a calculated one from the Materials Project"}, "ground_state": {"method": "r²SCAN", "program": "dft", "energy_above_hull_meV_per_atom": 0, "magnetic_order": "antiferromagnetic"}, "notes_on_the_results": {"notes": ["In this calculation it is an insulator. The moment on N1 (0.12 μB) counts as induced, and not as a spin.", "All of one atom's couplings add up to: Fe +333 meV. In such a sum each counts as positive where it favours this order. The model fades them out between 7 and 14 Å, and each sum is of the faded ones, though the chief couplings are given whole. In the model, parallel spins lie 332 meV per spin above this order, with the structure held.", "In the model this order is stable against every small turn, so no spiral, canting or other order lies lower.", "The remaining notes are on the crystal's structure and ground state.", "Without a U, the gap in r²SCAN of a compound with moments on an open d shell can be several times too narrow."]}, "run_times": {"this_property": ["r²SCAN single point (20 atoms, 48 k-points, spin-polarised, light settings): 11 s on 16 vCPUs (AMD EPYC).", "r²SCAN single point with exchange couplings (20 atoms, 108 k-points, spin-polarised): 13 min on 16 vCPUs (AMD EPYC).", "UppASD, classical Heisenberg Monte Carlo temperature scan with the model's ground state and spin waves (4 spins and 308 couplings per cell, supercells of some thousands of spins): 18 s on 16 vCPUs (AMD EPYC).", "Together these used 3.6 vCPU-hours."]}}